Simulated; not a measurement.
{"formula": "Mg3(AsO4)2", "space_group": "I-4", "property": "band gap", "method": {"name": "HSE06, without phonons or spin–orbit coupling, but for the values that name the coupling", "program": "dft", "known_error": "In our tests on crystals other than halides to which it gave 4 to 6 eV, HSE06 missed 14 measured band gaps by 0.4 eV on average, nearly always too narrow, and 28 edges of absorption by as much, either way."}, "notes": ["Coordinates of k are in the reciprocal axes of the conventional cell."], "caution": "The crystal's structure or ground state is in some doubt; see the notes after the results.", "values": {"band_gap_eV": 5.45, "gap_type": "indirect", "valence_top_at": "zone-boundary point k = (0.5, 0.5, 0)", "conduction_bottom_at": "Γ", "least_direct_gap_eV": 5.64, "least_direct_gap_at": "Γ", "band_gap_with_spin_orbit_eV": 5.45}, "structure": {"cell": {"a": 6.799, "c": 18.843}, "sites": [["Mg", "2a", 0, 0, 0], ["Mg", "4e", 0, 0, 0.2712], ["Mg", "4f", 0, 0.5, 0.0224], ["Mg", "8g", 0.2437, 0.247, 0.374], ["As", "2b", 0, 0, 0.5], ["As", "2c", 0, 0.5, 0.25], ["As", "8g", 0.1541, 0.7519, 0.8744], ["O", "8g", 0.0064, 0.2769, 0.9456], ["O", "8g", 0.0101, 0.2034, 0.8096], ["O", "8g", 0.0414, 0.2705, 0.0976], ["O", "8g", 0.0479, 0.2191, 0.644], ["O", "8g", 0.051, 0.2923, 0.2951], ["O", "8g", 0.0598, 0.2096, 0.4569]], "relaxed_in": "r²SCAN", "starting_structure": "a calculated one from the Materials Project"}, "ground_state": {"method": "r²SCAN", "program": "dft", "energy_above_hull_meV_per_atom": 0, "band_gap_eV": 4.22, "magnetic_order": "none"}, "notes_on_the_results": {"notes": ["Spin–orbit coupling doesn't change the gap in r²SCAN on this structure, and so is taken not to change HSE06's.", "The remaining notes are on the crystal's structure and ground state.", "Only estimates put some other structures of this formula higher, so one may still be lower. They rest partly on a stored DFT result in the DFT code's r²SCAN+D3, shifted by a fit to the scale of the DFT code's r²SCAN, and partly on structures that a learned potential relaxed, and DFT didn't."]}, "run_times": {"this_property": ["HSE06 single point with band energies (39 atoms, 16 k-points, bands at 2 k-points): 76 s on 16 vCPUs (Intel Xeon).", "r²SCAN+SOC single point with band energies (39 atoms, 32 k-points, with a search for the band edges over many further k-points): 3.3 min on 16 vCPUs (Intel Xeon).", "Together these used 73 vCPU-minutes.", "Of these, the runs added for a study of the band edges with spin–orbit coupling (methods run: r²SCAN+SOC) used 52 vCPU-minutes.", "A calculation may also rest on runs that weren't added for it."]}}